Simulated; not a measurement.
{"formula": "Cs2Ag2HgCl6", "space_group": "R-3m", "property": "band gap", "method": {"name": "HSE06, without phonons or spin–orbit coupling, but for the values that name the coupling", "program": "dft", "known_error": "In our tests on 80 compounds of Cu or Ag, HSE06 missed the measured gap by 0.35 eV on average, and was usually too narrow."}, "notes": ["The change that spin–orbit coupling makes to the gap is from HSE06 made self-consistent with it."], "structure": {"cell": {"a": 7.799, "c": 19.214}, "sites": [["Cs", "6c", 0, 0, 0.2367], ["Ag", "6c", 0, 0, 0.4265], ["Hg", "3a", 0, 0, 0], ["Cl", "18h", 0.1522, 0.8478, 0.0874]], "relaxed_in": "r²SCAN+rVV10", "starting_structure": "a calculated one from the Alexandria database"}, "values": {"band_gap_eV": 2.2, "gap_type": "direct", "valence_top_at": "Γ", "conduction_bottom_at": "Γ", "least_direct_gap_eV": 2.2, "band_gap_with_spin_orbit_eV": 2.14, "least_direct_gap_with_spin_orbit_eV": 2.14}, "ground_state": {"method": "r²SCAN+rVV10", "program": "dft", "energy_above_hull_meV_per_atom": 66, "band_gap_eV": 1.35, "band_gap_with_spin_orbit_eV": 1.27, "magnetic_order": "none"}, "run_times": {"this_property": ["HSE06 single point, 2 runs (11 atoms): 11 s (16 k-points) and 27 s (4×4×4 k-mesh) on 16 vCPUs (Intel Xeon).", "HSE06+SOC single point (11 atoms, 16 k-points): 74 s on 16 vCPUs (Intel Xeon).", "Together these used 30 vCPU-minutes."]}}